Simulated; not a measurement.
{"formula": "CeMgAg", "space_group": "P-62m", "property": "electric field gradients and quadrupole couplings", "method": {"name": "r²SCAN", "program": "dft", "known_error": "In our tests on 74 crystals, none a known magnet or with a U, 83 quadrupole couplings lay typically 10% from the measured ones, but small ones can be far off, and in four salts with nearly degenerate d orbitals Fe's Mössbauer splittings were mostly 1.6 to 3 times too large."}, "notes": ["The gradients are for atoms at rest. Vzz is the tensor's principal value of largest size. A coupling is the size of eQVzz/h, for the isotope's tabulated quadrupole moment Q (Stone, IAEA, INDC(NDS)-0833, 2021). A site's number counts its element's sites in the structure's order.", "Spin–orbit coupling is left out, which can move the gradients at and beside Ce. In our tests it moved some heavy elements' by next to nothing, and Bi's in Bi₂Se₃ by over half.", "The gradients are those of the magnetic state, whose order, uneven filling of the orbitals or slight distortion can give a site a gradient or an asymmetry that the structure's symmetry forbids. Where it makes a site's atoms differ, the largest is given. An NQR line leaves out the hyperfine field of that order, which would split it.", "The remaining notes are on the crystal's structure and ground state.", "r²SCAN leaves the 4f electron of trivalent Ce at the Fermi level, which can make an insulator a metal. A partly filled 4f shell has several states in r²SCAN, and a calculation can end in one that is up to 0.1 eV per atom above the lowest.", "r²SCAN can give a metal moments that are too large, or that the real one lacks, and can choose the wrong order."], "caution": "Some of these results are doubtful; see the notes after them.", "values": {"sites": {"Ce": {"Vzz_1e21_V_per_m2": null}, "Mg": {"Vzz_1e21_V_per_m2": -0.22, "asymmetry": 0.55, "Vzz_axis": "at right angles to c", "isotope": "25Mg", "quadrupole_coupling_size_MHz": 1.06, "highest_NQR_line_MHz": 0.302}, "Ag1": {"Vzz_1e21_V_per_m2": 0.56, "asymmetry": 0.0}, "Ag2": {"Vzz_1e21_V_per_m2": 9.74, "asymmetry": 0.0}}}, "structure": {"cell": {"a": 7.886, "c": 4.277}, "sites": [["Ce", "3f", 0.4171, 0, 0], ["Mg", "3g", 0.7624, 0, 0.5], ["Ag", "1a", 0, 0, 0], ["Ag", "2d", "1/3", "2/3", 0.5]], "relaxed_in": "r²SCAN", "starting_structure": "a calculated one from the Materials Project"}, "ground_state": {"method": "r²SCAN", "program": "dft", "energy_above_hull_meV_per_atom": 0, "magnetic_order": "ferromagnetic"}, "notes_on_the_results": {"notes": ["In 10²¹ V/m², Vzz comes out as −1.77 (asymmetry 0.17) at Ce. That isn't given as a value, since the f shell may be partly filled, and this calculation can't be relied on for which of its orbitals are filled.", "At Ag1 and Ag2, a coarser mesh of k-points may change the gradient by up to a quarter, or by 0.04 × 10²¹ V/m² where it is small."]}, "run_times": {"this_property": ["r²SCAN single point with electric field gradients, 2 runs (9 atoms, spin-polarised): 87 s (960 k-points) and 4.0 min (2,299 k-points) on 16 vCPUs (AMD EPYC)."]}}